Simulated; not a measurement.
{"formula": "IrSe2F", "space_group": "P3m1", "property": "relaxed structure and formation energy", "method": {"name": "r²SCAN+rVV10", "program": "dft", "known_error": "On layered crystals in our tests, it missed measured formation enthalpies by 0.08 eV per atom and volumes by 1.9% on average. Its competing phases and elements may have used any of our builds. Put on one zero, their energies agreed within 0.13 meV per atom in nine of ten, but about one magnetic run in fifty ended in another state."}, "notes": ["A learned potential took the relaxation's first steps, and DFT finished it. No distortion of lower symmetry was looked for, except any that an order of spins or orbitals brings, so the crystal may be unstable against one.", "The values with spin–orbit coupling rest on a further run, with no atom moved. All the others leave it out.", "The hull is built from a list of measured and predicted phases of these elements, in the same method. Most of those were relaxed by a learned potential and then loosely by DFT, which in a few left the potential's cell as it was.", "In our tests the cohesive energies of 22 transition metals missed by 0.4 eV per atom on average, and a compound carries its elements' errors in proportion.", "A label such as Se1 counts that element's sites, in the structure's order.", "The formation energy is relative to fcc Ir, trigonal Se and F₂ molecules.", "Our list of phases has no other structure of this formula, so none was compared.", "In our tests on compounds of Rh, Ir, Pd, Pt or Au with oxygen or a halogen, the gap in r²SCAN+rVV10 was typically 30 to 50% narrower than HSE06's, which may itself be too wide.", "With spin–orbit coupling a gap in r²SCAN+rVV10 is usually too narrow, so it needn't be nearer the real one than the gap without."], "structure": {"cell": {"a": 3.787, "c": 6.425}, "sites": [["Ir", "1a", 0, 0, 0], ["Se", "1b", "1/3", "2/3", 0.1526], ["Se", "1c", "2/3", "1/3", 0.791], ["F", "1b", "1/3", "2/3", 0.4328]], "relaxed_in": "r²SCAN+rVV10", "before_relaxation": {"source": "a calculated one from the Alexandria database", "space_group": "P3m1", "cell": {"a": 3.844, "c": 6.82}, "sites": [["Ir", "1a", 0, 0, 0], ["Se", "1b", "1/3", "2/3", 0.1436], ["Se", "1c", "2/3", "1/3", 0.8051], ["F", "1b", "1/3", "2/3", 0.413]]}}, "values": {"formation_energy_eV_per_atom": -0.706, "energy_above_hull_meV_per_atom": 139, "cohesive_energy_eV_per_atom": 4.18, "band_gap_eV": 1.31, "gap_is_direct": false, "least_direct_gap_eV": 1.97, "density_g_per_cm3": 7.68, "volume_Å3_per_atom": 19.96, "magnetic_order": "none", "formation_energy_with_spin_orbit_eV_per_atom": -0.701, "band_gap_with_spin_orbit_eV": 1.04, "least_direct_gap_with_spin_orbit_eV": 1.74, "dimensions_of_bonding": 2, "is_polar": true, "nearest_neighbours_Å": {"Se–F": 1.8, "Ir–Se": 2.4}, "neighbours": {"Ir": "6 Se (3 at 2.40 and 3 at 2.57 Å) [IrSe₆ octahedron, angles 80 to 104°]", "Se1": "1 F at 1.80 Å and 3 Ir at 2.40 Å", "Se2": "3 Ir at 2.57 Å", "F": "1 Se at 1.80 Å"}, "shortest_distances_of_other_pairs_Å": {"Ir–Ir": 3.79}, "lowest_mixture_of_other_formulas": [{"formula": "IrSe2", "space_group": "Pnma", "share_of_atoms": 0.656, "formation_energy_eV_per_atom": -0.414, "structure_is_from": "the Materials Project"}, {"formula": "SeF4", "space_group": "P2_12_12_1", "share_of_atoms": 0.312, "formation_energy_eV_per_atom": -1.834, "structure_is_from": "the Materials Project"}, {"formula": "Ir", "share_of_atoms": 0.031}], "energy_above_that_mixture_meV_per_atom": 139}, "notes_on_the_results": {"notes": ["The strongest bonds, judged by their lengths, form layers, and the shortest contact between those is Se–F at 3.17 Å.", "No moments survive from a start with parallel spins.", "The band gap is indirect, from a point near k = (0.16, 0.01, 0.02) to H. The least direct gap lies at A. Here k is in the reciprocal axes of the conventional cell."]}, "run_times": {"relaxation_and_ground_state": ["The learned potential PET-MAD, first guess at the structure, which DFT may not use (4 atoms): 17 s on 4 vCPUs (Intel Xeon).", "r²SCAN+rVV10 single point, 2 runs (4 atoms): 6 s (81 k-points) and 8 s (144 k-points, spin-polarised) on 4 vCPUs (AMD EPYC).", "r²SCAN+rVV10 relaxation, 3 runs (4 atoms): from 10 s (144 k-points, 2 steps) to 18 s (576 k-points, 5 steps) on 4 vCPUs (AMD EPYC), summing to 41 s.", "r²SCAN+rVV10 single point with band energies, 4 runs (4 atoms, 144 k-points): from 6 s (bands at 21 k-points) to 11 s (bands at 127 k-points) on 4 vCPUs (AMD EPYC), summing to 32 s.", "r²SCAN+rVV10+SOC single point with band energies (4 atoms, 81 k-points, bands at 11 k-points): 8 s on 4 vCPUs (AMD EPYC).", "r²SCAN+rVV10+SOC single point with band energies (4 atoms, 81 k-points, with a search for the band edges over many further k-points): 6 s on 16 vCPUs (AMD EPYC).", "Together these used 9.1 vCPU-minutes."]}}